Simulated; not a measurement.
{"formula": "CaB2O4", "space_group": "Cc", "property": "effective masses", "method": {"name": "r²SCAN without spin–orbit coupling or phonons, as the bare bands' conductivity masses, averaged over each edge's carriers at 300 K", "program": "The DFT code and BoltzTraP2 26.3.1"}, "notes": ["A carrier's mass is the harmonic mean over directions.", "The distance to the next band is the least at one k-point, among the states within 0.1 eV of the edge.", "Coordinates of k are in the reciprocal axes of the conventional cell.", "The remaining notes are on the crystal's structure and ground state.", "The gap in r²SCAN is typically 20 to 30% too narrow, by our tests."], "caution": "Some of these results are doubtful; see the notes after them.", "values": {"electron_mass_mₑ": 3.5, "electron_masses_by_direction_mₑ": {"at 6° from [101]": 1.5, "at 11° from [10−1]": 8.3, "along b": 11}, "electron_density_of_states_mass_mₑ": 6.4, "effective_density_of_conduction_states_at_300_K_per_cm3": 4.1e+20, "conduction_bottom_at": "near k = (0.52, 0.02, −0.52)", "distance_to_the_next_conduction_band_eV": 0.05, "hole_mass_mₑ": 4.8, "hole_masses_by_direction_mₑ": {"at 17° from the normal to the ab plane": 2.7, "at 17° from a": 7.7, "along b": 7.9}, "hole_density_of_states_mass_mₑ": 5.0, "effective_density_of_valence_states_at_300_K_per_cm3": 2.8e+20, "valence_top_at": "zone-boundary point k = (0, 1, 0)", "distance_to_the_next_valence_band_eV": 0.24}, "structure": {"cell": {"a": 5.143, "b": 11.833, "c": 4.766, "beta": 106.95}, "sites": [["Ca", "4a", 0, 0.1532, 0], ["B", "4a", 0.0752, 0.4795, 0.9077], ["B", "4a", 0.2886, 0.1348, 0.5936], ["O", "4a", 0.086, 0.209, 0.5276], ["O", "4a", 0.2381, 0.4904, 0.7063], ["O", "4a", 0.3321, 0.0576, 0.8182], ["O", "4a", 0.4611, 0.1344, 0.4152]], "relaxed_in": "r²SCAN", "starting_structure": "a calculated one from the Open Quantum Materials Database"}, "ground_state": {"method": "r²SCAN", "program": "dft", "energy_above_hull_meV_per_atom": 94, "magnetic_order": "none"}, "notes_on_the_results": {"notes": ["HSE06 puts the conduction bottom at Γ, so the electrons' masses may differ from these.", "The remaining notes are on the crystal's structure and ground state.", "The crystal lies 94 meV per atom above another structure of this formula, a measured one (COD 9009534) in space group Pccn."], "on_the_method": {"known_error": "We have no test on bands as narrow as its electrons' and holes', whose masses depend strongly on the functional, and whose real carriers often hop as small polarons."}}, "run_times": {"this_property": ["r²SCAN single point with band energies, 5 runs (14 atoms, 64 k-points): from 5 s (bands at 263 k-points) to 21 s (bands at 320 k-points) on 16 vCPUs, summing to 51 s.", "r²SCAN single point with band energies (14 atoms, 64 k-points, bands at 1 k-point): 7 s on 4 vCPUs (Intel Xeon).", "BoltzTraP2, band interpolation and Boltzmann transport (14 atoms, 6 bands, 637 irreducible k-points): 12 s on 4 vCPUs (AMD EPYC).", "Together these used 15 vCPU-minutes."]}}